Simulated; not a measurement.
{"formula": "Sc2MgCo5B2", "space_group": "P4/mbm", "property": "relaxed structure and formation energy", "method": {"name": "r²SCAN", "program": "dft", "known_error": "On magnetic metals in our tests, it missed measured formation enthalpies by 0.08 eV per atom and volumes by 2% on average. Its competing phases and elements may have used any of our builds. Put on one zero, their energies agreed within 0.13 meV per atom in nine of ten, but about one magnetic run in fifty ended in another state."}, "notes": ["A learned potential took the relaxation's first steps, and DFT finished it. No distortion of lower symmetry was looked for, except any that an order of spins or orbitals brings, so the crystal may be unstable against one.", "The hull is built from a list of measured and predicted phases of these elements, in the same method. Most of those were relaxed by a learned potential and then loosely by DFT, which in a few left the potential's cell as it was.", "In our tests the cohesive energies of 22 transition metals missed by 0.4 eV per atom on average, and a compound carries its elements' errors in proportion.", "The states at the Fermi level are averaged over about 0.1 eV.", "A label such as Co1 counts that element's sites, in the structure's order.", "Our list of phases has no other structure of this formula, so none was compared.", "r²SCAN puts the magnetic metals Cr, Fe and Co too low in energy beside many of their compounds, so one that has been made can seem unstable, most of all where that element is among its competing phases. In our tests, the formation energies of CoSb, Co₂P, Zr₂Co, HfCo₂, FeGe, FeSi and Cr₃Si lay about 0.1 to 0.2 eV per atom above measured ones, but those of Pt's alloys with Cr or Fe (CrPt₃, FePt, FePt₃ and Fe₃Pt) lay about as far below.", "r²SCAN can give a metal moments that are too large, or that the real one lacks, and can choose the wrong order."], "caution": "Some of these results are doubtful; see the notes after them.", "values": {"formation_energy_eV_per_atom": -0.316, "energy_above_hull_meV_per_atom": 56, "cohesive_energy_eV_per_atom": 4.89, "band_gap_eV": 0.0, "states_at_fermi_level_per_eV_per_atom": 0.41, "unenhanced_sommerfeld_coefficient_mJ_per_K2_per_mol_of_atoms": 0.97, "density_g_per_cm3": 6.19, "volume_Å3_per_atom": 11.55, "magnetic_order": "ferrimagnetic", "kind_of_order_is_decided_in_this_method": false, "net_moment_μB_per_formula_unit": 0.24, "dimensions_of_bonding": 3, "is_polar": false, "nearest_neighbours_Å": {"Co–B": 2.03, "Sc–B": 2.55, "Mg–Co": 2.59}, "neighbours": {"Sc": "3 B (1 at 2.55 and 2 at 2.68 Å), 10 Co (2 at 2.66, 4 at 2.73 and 4 at 2.76 Å) and 2 Sc at 2.94 Å", "Mg": "8 Co at 2.59 Å and 2 Mg at 2.94 Å", "Co1": "4 B at 2.10 Å, 4 Co at 2.48 Å and 4 Sc at 2.66 Å", "Co2": "2 B at 2.03 Å (93° apart), 2 Co at 2.48 and 2.52 Å, 2 Mg at 2.59 Å and 4 Sc (2 at 2.73 and 2 at 2.76 Å)", "B": "6 Co (4 at 2.03 and 2 at 2.10 Å) and 3 Sc (1 at 2.55 and 2 at 2.68 Å) [BCo₆Sc₃ tricapped trigonal prism]"}, "shortest_distances_of_other_pairs_Å": {"Sc–Mg": 3.27}, "lowest_mixture_of_other_formulas": [{"formula": "ScMgCo4", "space_group": "F-43m", "share_of_atoms": 0.6, "formation_energy_eV_per_atom": -0.159, "structure_is_from": "OQMD"}, {"formula": "ScCo2B2", "space_group": "I4/mmm", "share_of_atoms": 0.25, "formation_energy_eV_per_atom": -0.562, "structure_is_by_analogy": true}, {"formula": "ScB2", "space_group": "P6/mmm", "share_of_atoms": 0.15, "formation_energy_eV_per_atom": -0.903, "structure_is_from": "the Materials Project"}], "energy_above_that_mixture_meV_per_atom": 56}, "structure": {"cell": {"a": 8.867, "c": 2.939}, "sites": [["Sc", "4g", 0.1765, 0.6765, 0], ["Mg", "2a", 0, 0, 0], ["Co", "2c", 0, 0.5, 0.5], ["Co", "8j", 0.0698, 0.2296, 0.5], ["B", "4g", 0.3799, 0.8799, 0]], "relaxed_in": "r²SCAN", "before_relaxation": {"source": "a calculated one from the Alexandria database", "space_group": "P4/mbm", "cell": {"a": 8.905, "c": 2.963}, "sites": [["Sc", "4g", 0.1762, 0.6762, 0], ["Mg", "2a", 0, 0, 0], ["Co", "2c", 0, 0.5, 0.5], ["Co", "8j", 0.0694, 0.2296, 0.5], ["B", "4g", 0.3801, 0.8801, 0]]}}, "notes_on_the_results": {"notes": ["Another order lies about as low in the rougher runs, and the net moment is small, so the kind of order isn't decided.", "The formation energy is relative to hcp Sc (ferromagnetic in r²SCAN, unlike the real metal; the moments lower that metal by about 40 meV per Sc atom), hcp Mg, ferromagnetic fcc Co (lower in r²SCAN than its usual form) and α-rhombohedral B."]}, "run_times": {"relaxation_and_ground_state": ["The learned potential PET-OMat, first guess at the structure, which DFT may not use (20 atoms): 10 s on 4 vCPUs (AMD EPYC).", "r²SCAN single point, 4 runs (20 atoms): from 25 s (144 k-points, light settings) to 49 s (144 k-points, spin-polarised, light settings) on 4 vCPUs, summing to 2.3 min.", "r²SCAN single point, 70 runs (20 atoms, spin-polarised): from 9 s to 2.3 min (both of those: 144 k-points, light settings) on 16 vCPUs, summing to 52 min.", "r²SCAN relaxation, 4 runs (20 atoms, spin-polarised, 5 steps): from 24 s (162 k-points) to 42 s (384 k-points) on 16 vCPUs (AMD EPYC), summing to 2.2 min.", "r²SCAN single point, 9 runs (spin-polarised, light settings): from 62 s to 5.0 min (both of those: 20 atoms, 144 k-points) on 16 vCPUs, summing to 15 min.", "r²SCAN single point with band energies (20 atoms, 384 k-points, bands at 195 k-points, spin-polarised): 51 s on 16 vCPUs (AMD EPYC).", "Together these used 19 vCPU-hours."]}}